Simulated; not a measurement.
{"formula": "La2CuAlSe5", "space_group": "Cmc2_1", "property": "Bader charges", "method": {"name": "r²SCAN, with Bader's analysis of the density", "program": "our DFT code", "known_error": "In our tests on over 100 crystals, our DFT code's and VASP's mean charges of an element differed by 0.01 e in the median, and by about 0.3 e at most, in perchlorates, where our DFT code's match a calculation with all the electrons."}, "notes": ["Sites are numbered by element in the order of the structure's list, and are given only where an element's atoms differ by 0.05 e or more.", "A Bader charge is not an oxidation state: in a salt it's usually smaller, and in an alloy it also counts how the atoms share the space.", "Our own script averages the atoms' charges, and gives any maximum of the density on a bond between two like atoms of a non-metal or metalloid to those atoms.", "The remaining notes are on the crystal's structure and ground state.", "r²SCAN puts Cu's and Ag's filled d levels too high, so such a compound's gap is typically 0.6 to 1.1 eV too narrow, and can close."], "structure": {"cell": {"a": 4.162, "b": 18.023, "c": 11.645}, "sites": [["La", "4a", 0, 0.1131, 0], ["La", "4a", 0, 0.1199, 0.3792], ["Cu", "4a", 0, 0.2519, 0.5667], ["Al", "4a", 0, 0.4049, 0.2119], ["Se", "4a", 0, 0.0419, 0.6315], ["Se", "4a", 0, 0.3035, 0.3511], ["Se", "4a", 0, 0.311, 0.0443], ["Se", "4a", 0, 0.3575, 0.686], ["Se", "4a", 0, 0.4917, 0.3885]], "relaxed_in": "r²SCAN", "starting_structure": "a calculated one from the Alexandria database"}, "values": {"mean_charges_e": {"La": 1.83, "Cu": 0.32, "Al": 2.21, "Se": -1.24}, "charges_of_unlike_sites_e": {"Se1": -1.41, "Se2": -1.27, "Se3": -1.09, "Se4": -1.12, "Se5": -1.3}, "mean_basin_volumes_Å3": {"La": 21.5, "Cu": 14.3, "Al": 6.2, "Se": 31.0}}, "ground_state": {"method": "r²SCAN", "program": "our DFT code", "energy_above_hull_meV_per_atom": 29, "magnetic_order": "none"}, "run_times": {"this_property": ["Our DFT code, r²SCAN single point with Bader charges (18 atoms, 80 k-points): 71 s on 4 vCPUs (AMD EPYC)."]}}